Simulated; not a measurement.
{"material": "amorphous Ta₆₄Ti₃₆ oxide", "family": "optical oxide films and glasses", "design": {"base": "Ti", "second": "Ta", "second_percent": 64, "third": null, "third_percent": 0, "fourth": null, "fourth_percent": 0}, "nominal_atomic_percent": {"O": 69.88, "Ta": 19.28, "Ti": 10.84}, "method": "The learned potential PET-MAD-S 1.6 cooled 6 melts of about 102 atoms (starting temperature 4100 to 4400 K) at 91 to 97 K/ps, with its pressure corrected to DFT's, to 45% of their starting temperature, and then to 300 K in a few ps. r²SCAN+rVV10 then relaxed each glass's atoms and volume at 0 K. Springs kept the hot anions from pairing. So fast a quench leaves more disorder than a real glass has, and the composition may really crystallise or unmix. VASP then calculated the cells in r²SCAN+rVV10 at one k-point, without spin. A cell counts as relaxed if no force is over 0.15 eV/Å. A learned potential proposes how the ions follow a strain or a field, and directions in which it slides are pinned. That can leave one cell's modulus a fifth too high. The moduli are Voigt's averages, an upper bound. Neighbours are counted within 1.32 times the cation's usual distance to its three nearest anions, and their means are over the cations. The mean bond length averages each kind of bond's median. The formation energy is from the elements' crystals and molecules, whose runs had their own cutoff and k-meshes, with no correction. The electrons' responses are plain r²SCAN's. The spectrum is of independent electrons on a finer mesh, with the empty bands raised by HSE06's shift. Tauc's line is fitted where α is 30,000 to 200,000 per cm, and no gap is given where it ends well below the cells' lowest transitions. The index is at 633 nm, from ε∞ in a finite field, with that spectrum's dispersion.", "check_against_measurements": {"summary": "Against measurements on dense films and bulk glasses of oxides and oxynitrides, this method's mean error, and its root-mean-square error in a change, were: density 1% low and 5% (45 cases); Young's modulus 18% low and 21% (29 cases); index 1% high and 3% (34 cases); dielectric constant κ 3% low and 37% (76 cases); Tauc gap 13% low and 23% (31 cases, and 1 with no value). Over amorphous materials of all sorts, they were 1% high and 2% for 50 bond lengths, and 1% high and 13% for 53 coordination numbers. No formation energy or thermal conductivity was compared.", "properties": {"density": {"bar": "met", "least_change_taken_as_resolved": "12%"}, "Young's modulus": {"bar": "missed, with an error in a change of 21% (23% among films), against a bar of 11% and 64% for predicting no change", "least_change_taken_as_resolved": "26%"}, "refractive index": {"bar": "missed, with an error in a change of 4.1% among films, against a bar of 3.5% and 19% for predicting no change", "least_change_taken_as_resolved": "7%"}, "dielectric constant κ": {"bar": "missed, with an error in a change of 37% (45% among films), against a bar of 15% and 90% for predicting no change", "least_change_taken_as_resolved": "57%"}, "Tauc gap": {"bar": "missed, with an error in a change of 23%, against a bar of 9% and 39% for predicting no change", "least_change_taken_as_resolved": "26%"}, "mean bond length": {"bar": "missed, with an error in a change of 2.7% among films, against a bar of 2% and 22% for predicting no change", "least_change_taken_as_resolved": "4%"}, "mean coordination number": {"bar": "missed, with an error in a change of 13% (15% among films), against a bar of 10% and 69% for predicting no change", "least_change_taken_as_resolved": "17%"}}}, "density_g_per_cm3": {"mean": 6.571, "standard_error": 0.068, "cells": 6}, "youngs_modulus_gpa": {"mean": 98.317, "standard_error": 4.341, "cells": 6}, "refractive_index": {"mean": 2.22, "standard_error": 0.022, "cells": 4}, "static_dielectric_constant": {"mean": 22.774, "standard_error": 1.511, "cells": 4}, "tauc_gap_ev": {"mean": 4.21, "standard_error": 0.021, "cells": 4}, "mean_coordination": {"mean": 5.674, "standard_error": 0.038, "cells": 6}, "mean_bond_length_angstrom": {"mean": 1.956, "standard_error": 0.003, "cells": 6}, "formation_energy_ev_per_atom": {"mean": -3.1, "standard_error": 0.003, "cells": 6}, "reuss_lower_bound_on_youngs_modulus_gpa": 80.761, "neighbours": {"O": {"Ta": {"number": 1.609, "median_distance_angstrom": 1.971}, "Ti": {"number": 0.836, "median_distance_angstrom": 1.928}}, "Ta": {"O": {"number": 5.822, "median_distance_angstrom": 1.971}}, "Ti": {"O": {"number": 5.409, "median_distance_angstrom": 1.928}}}, "spectrum": {"note": "Near and below the gap it includes the defect states that so fast a quench leaves.", "photon_energy_ev": [3.2, 3.7, 4.2, 4.7, 5.2, 5.7, 6.2, 6.7, 7.2], "epsilon_2": [0.0, 0.0, 0.027, 0.736, 2.631, 4.647, 5.825, 5.904, 5.749]}, "notes_on_the_results": {"remarks": ["HSE06's highest filled and lowest empty levels at Γ, which may be a defect's, lie 4.24, 4.11, 4.17, 4.10 eV apart in the cells. It puts the six levels on each side of the gap 1.16 eV further apart, on average, than r²SCAN does.", "Tauc's line is fitted to the cells' mean r²SCAN spectrum of independent electrons, raised by that much, where α is 30,000 to 200,000 cm⁻¹. α first reaches 10,000 cm⁻¹ at 4.40 eV and 100,000 cm⁻¹ at 4.85 eV.", "The cells' own indices are 2.219, 2.170, 2.276, 2.212, and those cells' mean density is 6.595 g/cm³."]}, "run_times": ["melt and quench on the learned potential PET-MAD-S 1.6 (with VASP's single points, to correct its pressure), 5 runs (103 atoms): 6,076 to 8,350 s each on 4 vCPUs (AMD EPYC, Intel Xeon).", "r²SCAN+rVV10 relaxation in VASP, 6 runs (96 to 103 atoms): 1,388 to 2,783 s each on 16 vCPUs (AMD EPYC).", "r²SCAN response to a field in VASP, 4 runs (96 to 103 atoms): 1,227 to 3,080 s each on 16 vCPUs (AMD EPYC, Intel Xeon).", "r²SCAN+rVV10 force constants in VASP, 4 runs (96 to 103 atoms): 779 to 1,209 s each on 16 vCPUs (AMD EPYC).", "r²SCAN+rVV10 elastic constants in VASP, 6 runs (96 to 103 atoms): 949 to 2,578 s each on 16 vCPUs (AMD EPYC, Intel Xeon).", "HSE06 levels in VASP, 4 runs (96 to 103 atoms): 180 to 357 s each on 16 vCPUs (AMD EPYC, Intel Xeon).", "r²SCAN optical spectrum in VASP, 4 runs (96 to 103 atoms): 588 to 866 s each on 16 vCPUs (AMD EPYC, Intel Xeon).", "r²SCAN response to a field in VASP (again, by damped steps, as the Born charges had missed their sum rule) (103 atoms): 3,662 s on 16 vCPUs (AMD EPYC).", "melt and quench on the learned potential PET-MAD-S 1.6 (96 atoms): 4,130 s on 4 vCPUs (Intel Xeon)."]}